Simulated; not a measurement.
{"formula": "Nb2Ru5Ge", "space_group": "Pbam", "property": "orbital make-up of the electronic states", "method": {"name": "r²SCAN, with Löwdin's projections of the states", "program": "our DFT code", "known_error": "In our tests on 61 crystals, our DFT code and VASP agreed within 0.05 eV on a centre and 1 point on a share nine times in ten, but another choice of orbitals often changes a share by 10 to 60% of itself, and typically moves a centre by 0.1 eV, or by 0.3 for an early metal's d and 0.7 for a metal's p."}, "notes": ["Our DFT code projects the states on free atoms' orbitals, made orthogonal by Löwdin's method, and our own script averages over energy, so counts and shares are approximate.", "A shell's centre is the mean energy of the middle 80% of its filled states, over all its element's atoms, and its marks are the means around their 10% and 90% points. Its count includes its share of the bonds, so a formally empty shell has one too.", "Energies are from the Fermi level, and states are counted down to −12 eV, or −17 for Nb 4d, Ge 4s and Ge 4p. A shell may have gaps between its marks, so its centre is a mean and needn't be a level. Weight in a distant band can pull a mark far out, and the centre too.", "Densities of states are of both spins, and are converged to about 5%, except beside narrow peaks and in dips. Those at the Fermi level are averaged over about 0.1 eV, so beside a steep edge they take in its tail.", "The rest of the states lies in shells that aren't named, such as most elements' outer s, or in no orbital, as between the atoms. Most metals' empty p shells aren't projected on, so their neighbours' counts and shares take in part of that weight."], "structure": {"cell": {"a": 5.393, "b": 10.615, "c": 4.058}, "sites": [["Nb", "4g", 0.1732, 0.1402, 0], ["Ru", "2b", 0, 0, 0.5], ["Ru", "4g", 0.1854, 0.3908, 0], ["Ru", "4h", 0.0793, 0.75, 0.5], ["Ge", "2d", 0, 0.5, 0.5]], "relaxed_in": "r²SCAN", "starting_structure": "a calculated one from the Alexandria database"}, "values": {"filled_shells": {"Nb 4d": {"electrons_per_atom": 4.0, "centre_eV": -3.08, "lower_mark_eV": -5.2, "upper_mark_eV": -0.8}, "Ru 4d": {"electrons_per_atom": 7.3, "centre_eV": -2.62, "lower_mark_eV": -4.9, "upper_mark_eV": -0.6}, "Ge 4s": {"electrons_per_atom": 1.3, "centre_eV": -9.72, "lower_mark_eV": -10.4, "upper_mark_eV": -4.5}, "Ge 4p": {"electrons_per_atom": 2.8, "centre_eV": -4.15, "lower_mark_eV": -5.9, "upper_mark_eV": -1.3}}, "states_at_the_fermi_level_per_eV_per_atom": 0.65, "mean_states_per_eV_per_atom_in_ranges_from_the_fermi_level": {"−1.5 to 0 eV": 1.11, "−0.3 to 0 eV": 0.74, "0 to 0.3 eV": 0.5, "0 to 1.5 eV": 0.45}, "shares_at_the_fermi_level_percent": {"Ru 4d": 76, "Nb 4d": 11, "Ge 4p": 3, "Ge 4s": 1, "the rest": 10}, "states_at_the_fermi_level_per_eV_per_atom_of_its_element": {"Nb 4d": 0.28, "Ru 4d": 0.79, "Ge 4s": 0.036, "Ge 4p": 0.16}}, "ground_state": {"method": "r²SCAN", "program": "our DFT code", "energy_above_hull_meV_per_atom": 0, "magnetic_order": "none"}, "notes_on_the_results": {"notes": ["Within 1.5 eV of the Fermi level the density of states, per eV and atom and averaged over about 0.1 eV, is highest (1.47) at −1.40 eV. Within 1.5 eV of the Fermi level it is lowest (0.25) at +0.45 eV."]}, "run_times": {"this_property": ["Our DFT code, r²SCAN single point with density of states (16 atoms, 252 k-points, 1,344-point k-mesh for the density of states): 60 s on 16 vCPUs (AMD EPYC)."]}}